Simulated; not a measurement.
{"formula": "Ba2SrWO6", "space_group": "P2_1/c", "property": "refractive index and optical absorption", "method": {"name": "r²SCAN by independent particles, moved to HSE06's gap, without excitons, local fields, phonons or spin–orbit coupling", "program": "dft", "known_error": "In our tests on 54 crystals with direct gaps over 1.2 eV, it missed the refractive index measured below the gap by 3% on average, while Abbe numbers were about a quarter too high, and absorption near the edge was often only half the measured."}, "notes": ["If p, d or f levels of W form a band edge, spin–orbit coupling mixes them, which can brighten a weak or forbidden transition, though not one that parity forbids.", "The onsets share the error of HSE06's gap. In our tests on 35 oxides of early transition metals to which it gave over 4 eV, HSE06's gap was always wider than the measured one, mostly an edge of absorption, by 1.0 eV on average.", "The remaining notes are on the crystal's structure and ground state.", "In a wide-gap oxide of Ti, V, Nb, Ta, Mo or W, the gap in r²SCAN is typically 0 to 15% below the measured edge of absorption, by our tests."], "values": {"refractive_index_at_long_wavelengths": 2.03, "electronic_permittivity": 4.1, "refractive_index_at_589_nm": 2.08, "refractive_index_at_589_nm_by_polarisation": {"along b": 2.07, "nearly perpendicular to the ab plane": 2.07, "at 9° from a": 2.08}, "birefringence_at_long_wavelengths": 0.012, "birefringence_at_589_nm": 0.012, "abbe_number": 28, "onset_of_direct_absorption_at_1_per_μm_eV": 4.8, "onset_above_band_gap_eV": 0.41, "onset_of_direct_absorption_at_10_per_μm_eV": 4.98, "direct_absorption_at_589_nm_per_μm": 0, "efficiency_of_an_ideal_solar_cell_0.5_μm_thick_by_direct_absorption_percent": 0.0}, "structure": {"cell": {"a": 6.112, "b": 6.056, "c": 10.466, "beta": 125.07}, "sites": [["Ba", "4e", 0.257, 0.0169, 0.7512], ["Sr", "2a", 0, 0, 0], ["W", "2d", 0.5, 0, 0.5], ["O", "4e", 0.2113, 0.0111, 0.2811], ["O", "4e", 0.2994, 0.7039, 0.0368], ["O", "4e", 0.3415, 0.2433, 0.5393]], "relaxed_in": "r²SCAN", "starting_structure": "a calculated one from the Alexandria database"}, "ground_state": {"method": "r²SCAN", "program": "dft", "energy_above_hull_meV_per_atom": 0, "magnetic_order": "none"}, "notes_on_the_results": {"notes": ["Every transition is moved up by 1.00 eV, which makes the least direct gap 4.47 eV, as in HSE06. The band gap in HSE06 is 4.39 eV, and without phonons nothing is absorbed between the two.", "The transition across r²SCAN's least direct gap, at Γ, is forbidden or nearly so: its Kane energy 2|p|²/m is under 0.01 eV. The first transition at that point whose mean Kane energy is 1 eV or more lies 1.23 eV higher.", "Direct absorption that is under 1 per μm, but can still matter in a thick piece, begins at the least direct gap of 4.47 eV.", "The polarisations' onsets lie close together: their spread, from where one reaches 1 per μm to where all do, is 0.05 eV.", "Up to 11 eV, the mean ε₂, smoothed by 0.1 eV, has peaks of 8.1 at 5.9 eV and 4.7 at 8.8 eV."]}, "run_times": {"this_property": ["HSE06 single point with band energies (20 atoms, 18 k-points, bands at 8 k-points): 18 s on 16 vCPUs (AMD EPYC).", "r²SCAN single point with independent-particle optics (20 atoms, 60 k-points, 30-point k-mesh for the optics, 186 bands, k·p interpolation between the k-points): 97 s on 4 vCPUs (Intel Xeon).", "r²SCAN single point with independent-particle optics (20 atoms, 60 k-points, 1 k-point for the optics, 74 empty bands): 39 s on 4 vCPUs (Intel Xeon).", "Together these used 14 vCPU-minutes."]}}